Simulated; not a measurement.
{"formula": "LaYPd5Si2", "space_group": "P4/mmm", "property": "relaxed structure and formation energy", "method": {"name": "r²SCAN", "program": "dft", "known_error": "On alloys and other crystals with few anions or none in our tests, it missed measured formation enthalpies by 0.05 eV per atom and volumes by 1.5% on average. Its competing phases and elements may have used any of our builds. Put on one zero, their energies agreed within 0.13 meV per atom in nine of ten, but about one magnetic run in fifty ended in another state."}, "notes": ["A learned potential took the relaxation's first steps, and DFT finished it. No distortion of lower symmetry was looked for, except any that an order of spins or orbitals brings, so the crystal may be unstable against one.", "The hull is built from a list of measured and predicted phases of these elements, in the same method. Most of those were relaxed by a learned potential and then loosely by DFT, which in a few left the potential's cell as it was.", "In our tests the cohesive energies of 22 transition metals missed by 0.4 eV per atom on average, and a compound carries its elements' errors in proportion.", "The states at the Fermi level are averaged over about 0.1 eV.", "A label such as Pd1 counts that element's sites, in the structure's order.", "Our list of phases has no other structure of this formula, so none was compared."], "structure": {"cell": {"a": 4.205, "c": 9.039}, "sites": [["La", "1a", 0, 0, 0], ["Y", "1b", 0, 0, 0.5], ["Pd", "1c", 0.5, 0.5, 0], ["Pd", "4i", 0, 0.5, 0.2382], ["Si", "2h", 0.5, 0.5, 0.371]], "relaxed_in": "r²SCAN", "before_relaxation": {"source": "a calculated one from the Alexandria database", "space_group": "P4/mmm", "cell": {"a": 4.241, "c": 9.051}, "sites": [["La", "1a", 0, 0, 0], ["Y", "1b", 0, 0, 0.5], ["Pd", "1c", 0.5, 0.5, 0], ["Pd", "4i", 0, 0.5, 0.2382], ["Si", "2h", 0.5, 0.5, 0.37]]}}, "values": {"formation_energy_eV_per_atom": -0.918, "energy_above_hull_meV_per_atom": 37, "cohesive_energy_eV_per_atom": 5.13, "band_gap_eV": 0.0, "states_at_fermi_level_per_eV_per_atom": 0.34, "unenhanced_sommerfeld_coefficient_mJ_per_K2_per_mol_of_atoms": 0.81, "density_g_per_cm3": 8.48, "volume_Å3_per_atom": 17.76, "magnetic_order": "none", "dimensions_of_bonding": 3, "is_polar": false, "nearest_neighbours_Å": {"Si–Si": 2.33, "Pd–Si": 2.42, "La–Pd": 2.97, "Y–Pd": 3.17}, "neighbours": {"La": "12 Pd (4 at 2.97 and 8 at 3.01 Å) [cuboctahedron]", "Y": "8 Pd at 3.17 Å and 8 Si at 3.19 Å", "Pd1": "4 La at 2.97 Å and 8 Pd at 3.01 Å", "Pd2": "2 Si at 2.42 Å (121° apart), 6 Pd (4 at 2.97 and 2 at 3.01 Å), 2 La at 3.01 Å and 2 Y at 3.17 Å", "Si": "1 Si at 2.33 Å, 4 Pd at 2.42 Å and 4 Y at 3.19 Å"}, "lowest_mixture_of_other_formulas": [{"formula": "LaPd3Si", "space_group": "P4mm", "share_of_atoms": 0.556, "formation_energy_eV_per_atom": -0.915, "structure_is_by_analogy": true}, {"formula": "YPd2Si", "space_group": "Pnma", "share_of_atoms": 0.444, "formation_energy_eV_per_atom": -1.005, "structure_is_from": "the Materials Project"}], "energy_above_that_mixture_meV_per_atom": 37}, "notes_on_the_results": {"notes": ["The formation energy is relative to double hcp La, hcp Y (ferromagnetic in r²SCAN, unlike the real metal; the moments lower that metal by about 40 meV per Y atom), fcc Pd (ferromagnetic in r²SCAN, unlike the real metal; the moments lower that metal by about 10 meV per Pd atom) and diamond Si.", "No lower state came from starting with parallel spins."]}, "run_times": {"relaxation_and_ground_state": ["The learned potential PET-MAD, first guess at the structure, which DFT may not use (9 atoms): 13 s on 4 vCPUs (AMD EPYC).", "r²SCAN single point, 5 runs (9 atoms): from 8 s (196 k-points, light settings) to 17 s (576 k-points) on 4 vCPUs (AMD EPYC), summing to 64 s.", "r²SCAN relaxation (9 atoms, 256 k-points, 5 steps): 19 s on 4 vCPUs (AMD EPYC).", "r²SCAN relaxation (9 atoms, 576 k-points, 4 steps): 11 s on 16 vCPUs (AMD EPYC).", "r²SCAN single point with band energies (9 atoms, 294 k-points, bands at 144 k-points): 10 s on 16 vCPUs (AMD EPYC).", "Together these used 12 vCPU-minutes."]}}